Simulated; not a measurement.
{"formula": "K2AgIn3Se6", "space_group": "C2/c", "property": "the band gap in LAK, TASK, mTASK or HLE17, semilocal stand-ins for a hybrid", "method": {"name": "a meta-GGA made for gaps, starting from the crystal as relaxed in r²SCAN+rVV10", "program": "VASP 6.6.1", "settings": {"functional": "mTASK"}, "run_in": "mTASK", "in_general": "Each meta-GGA is self-consistent on the ground state's structure and magnetic order, without spin–orbit coupling. Against measured gaps, our mean signed errors for s–p semiconductors and for insulators over 4.5 eV were: TASK +0.1 and −0.5 eV, mTASK +0.4 and +0.5, LAK −0.2 and −2.4, HLE17 −0.3 and −1.7, and r²SCAN −0.6 and −2.5. All were low for oxides with empty d shells, and TASK averaged −0.7 in oxides and fluorides. VASP gives the levels, and our own scripts find the band edges. Any check in GPAW calls Libxc through a wrapper of our own for LAK and HLE17, and makes some of its PAW files afresh."}, "values": {"band_gap_in_mTASK_in_eV": 2.76, "excess_of_the_least_direct_gap_over_the_band_gap_in_mTASK_in_eV": 0}, "structure": {"cell": {"a": 11.674, "b": 11.668, "c": 21.268, "beta": 98.1}, "sites": [["K", "8f", 0.07, 0.1775, 0.0837], ["K", "8f", 0.1545, 0.4504, 0.4163], ["Ag", "4e", 0, 0.0628, 0.25], ["Ag", "4e", 0, 0.5667, 0.25], ["In", "8f", 0.0355, 0.1845, 0.8901], ["In", "8f", 0.2132, 0.4364, 0.6107], ["In", "8f", 0.247, 0.186, 0.75], ["Se", "8f", 0.046, 0.3345, 0.5375], ["Se", "8f", 0.0995, 0.4258, 0.1743], ["Se", "8f", 0.118, 0.0531, 0.6736], ["Se", "8f", 0.1396, 0.2018, 0.3262], ["Se", "8f", 0.1565, 0.0363, 0.9628], ["Se", "8f", 0.1563, 0.317, 0.8267]], "relaxed_in": "r²SCAN+rVV10", "starting_structure": "a calculated one from the Materials Project"}, "notes_on_the_results": {"notes": ["Band gap in mTASK, by VASP, on the structure that r²SCAN+rVV10 gave: 2.76 eV, direct, at Γ.", "Band gap in r²SCAN+rVV10 itself, by our DFT code in the ground state: 1.58 eV, direct, at Γ."]}, "run_times": {"this_calculation": ["VASP, mTASK ground state and band-edge search (48 atoms, 9 k-points): 7.0 h on 16 vCPUs (Intel Xeon)."]}}